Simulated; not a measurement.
{"material": "La2BiN", "space_group": "P4/nmm (129)", "method": "Plane-wave PAW DFT in our DFT code, on a perfect, fully ordered crystal, which may really be disordered, or stable only at another pressure or temperature. The main method, r²SCAN, relaxed it at 0 K within its space group, and searched its primitive cell for a lower electronic or magnetic state. Its Fermi surface is in r²SCAN, PBEsol, LAK (the meta-GGA of Lebeda, Aschebrock and Kümmel), HSE06 and r²SCAN with spin–orbit coupling, all from that structure and any moments, with no further search. Spin–orbit coupling is left out unless it's named. The interpolated bands were cut into sheets at a row of energies, for a thermal mean at 295 K, and Chambers's formula was summed over the electrons' semiclassical orbits on them, without magnetic breakdown. Except in any section on phonons, the scattering isn't calculated. Every state is assumed to have either the same mean free path λ or the same relaxation time, whose size then cancels from the weak-field Hall coefficient.", "definitions": "The Hall tensor R is that of E = (R B) × J, and is negative for electrons. Its mean is a third of its trace. The Hall density is 1/|eR|, from that mean, and counts the carriers only for a single round pocket. ρλ is the resistivity times an equal path, and its mean is that of the mean conductivity. The Hall mobility is the size of the mean R over the mean resistivity, so in an anisotropic metal it mixes directions. It's left out where the anisotropy is extreme, or puts it above the mobility for every choice of axes. The ballistic conductance is per area of the named plane. x lies along a, y in the plane of a and b, and z at right angles to both.", "tests": "Our tests, as shares of a Hall tensor's largest component (or of 0.5e-10 m³/C, if that is more), for assumed scattering: in the main method, finer meshes and sheets moved about 4,000 metals' tensors at 0 K by a median 0.3%, about one in 100 by over 10%, and the worst by 56%. Our own sum over the triangles stands in for the orbits where the usual sheets failed, where ρλ differs over tenfold between directions, or where the tensors at 0 and 295 K lie very far apart. In PBEsol, VASP with BoltzTraP2 repeated 131 cells of up to 8 atoms within a median 2.5% for equal paths and 5% for equal times, though a tenth were over about 20% off, and the worst 73%. The finer settings moved the mean transverse magnetoresistance at 100 T nm by a median 0.3% of itself and up to 20%, where it's over 0.001%. HSE06's k-mesh is twice as coarse as the others', and neither it nor the phonons' meshes were tested.", "lab_check": "Our Hall coefficients missed their lab check, which was fixed beforehand for equal paths. In 15 nonmagnetic compounds at room temperature, two of them silicides and none an aluminide, the main method's differed from the measured ones by a median 59%, with one sign wrong, and 5 of 14 elements' signs were wrong too. For equal times the compounds' differed by 57%, with no sign wrong. With the phonons' own scattering they differed by 39%, with no sign wrong, in the 14 that gave a value. Most of the measurements are of films or were read off figures, and three doubtful ones were left out. Other studies of three of our worst misses, which we looked for only afterwards, differ from those used by up to tenfold and lie nearer to ours, so these figures may overstate our errors up to twofold.", "doubts": ["Dispersion may matter to its structure, and was left out, so any weakly bound layers or chains may lie too far apart.", "Some of these results are doubtful; see the notes after them."], "with_the_phonons'_scattering": "Its phonons weren't calculated, so its stability is unchecked too.", "Hall_coefficient_at_295_K_for_assumed_scattering_1e-10_m3_C": {"r²SCAN": {"equal_mean_free_paths": {"field along a": 309.0, "field along c": -948.0, "mean": -110.0}, "equal_relaxation_times": {"field along a": 132.0, "field along c": -982.0, "mean": -239.0}}, "PBEsol": {"equal_mean_free_paths": {"field along a": 83.6, "field along c": -196.0, "mean": -9.48}, "equal_relaxation_times": {"field along a": 62.0, "field along c": -290.0, "mean": -55.2}}, "LAK": {"equal_mean_free_paths": {"field along a": 385.0, "field along c": -1410.0, "mean": -214.0}, "equal_relaxation_times": {"field along a": 135.0, "field along c": -1620.0, "mean": -450.0}}, "r²SCAN with spin–orbit coupling": {"equal_mean_free_paths": {"field along a": 44.8, "field along c": -22.2, "mean": 22.4}, "equal_relaxation_times": {"field along a": 146.0, "field along c": 54.0, "mean": 115.0}}}, "no_result": {"HSE06": "It has a gap, or at least no Fermi surface that could be resolved at 0 K."}, "its_mean_for_equal_paths": {"sign": "The methods disagree on its sign.", "range_across_methods_1e-10_m3_C": 236.0, "as_percent_of_their_mean_size": 270.0}, "from_that_mean": {"r²SCAN": {"sign": "as of electrons", "Hall_density_1e22_per_cm3": 0.0568, "Hall_density_per_atom": 0.0159, "Hall_mobility_for_each_nm_of_path_cm2_V_s": 2.61}, "LAK": {"sign": "as of electrons", "Hall_density_1e22_per_cm3": 0.0291, "Hall_density_per_atom": 0.00813, "Hall_mobility_for_each_nm_of_path_cm2_V_s": 4.05}, "r²SCAN with spin–orbit coupling": {"sign": "as of holes", "Hall_density_1e22_per_cm3": 0.278, "Hall_density_per_atom": 0.0777, "Hall_mobility_for_each_nm_of_path_cm2_V_s": 0.946}}, "by_band_in_r²SCAN_for_equal_paths": {"about": "The bands near the Fermi level, upwards in energy, but for those with next to no part. Two that a screw axis sticks together on a face of the zone count as one.", "bands": [{"percent_of_the_conductivity": 0.3, "part_of_the_mean_Hall_coefficient_1e-10_m3_C": 6.43}, {"percent_of_the_conductivity": 48.7, "part_of_the_mean_Hall_coefficient_1e-10_m3_C": 250.0}, {"percent_of_the_conductivity": 51.0, "part_of_the_mean_Hall_coefficient_1e-10_m3_C": -367.0}]}, "magnetoresistance": {"about": "The rise of the resistivity in a field, in % and to no finer than 0.001, for equal paths. It depends only on the field times the path. A mean is over fields and currents along x, y and z. These values have no lab check.", "transverse_mean": {"r²SCAN": {"100 T nm": 4.5, "1000 T nm": 120.0}, "PBEsol": {"100 T nm": 6.8, "1000 T nm": 120.0}, "LAK": {"100 T nm": 6.3, "1000 T nm": 160.0}, "r²SCAN with spin–orbit coupling": {"100 T nm": 5.9, "1000 T nm": 170.0}}, "longitudinal_mean": {"r²SCAN": {"100 T nm": 0.58, "1000 T nm": 3.4}, "PBEsol": {"100 T nm": 2.0, "1000 T nm": 14.0}, "LAK": {"100 T nm": 0.61, "1000 T nm": 3.7}, "r²SCAN with spin–orbit coupling": {"100 T nm": 1.3, "1000 T nm": 17.0}}, "in_r²SCAN_at_100_T_nm": {"field along x": {"current along x": 0.78, "current along y": 2.4, "current along z": 4.7}, "field along y": {"current along x": 2.4, "current along y": 0.77, "current along z": 4.7}, "field along z": {"current along x": 6.5, "current along y": 6.5, "current along z": 0.18}}}, "Fermi_surface": {"r²SCAN": {"rho_lambda_1e-16_ohm_m2": {"along a": 440.0, "along c": 386.0, "mean": 420.0}, "mean_speed_1e5_m_s": 2.58, "ballistic_conductance_1e15_S_m2": {"(001)": 0.0157, "(100)": 0.0154, "(110)": 0.0168, "(101)": 0.0176, "(111)": 0.0182}}, "PBEsol": {"rho_lambda_1e-16_ohm_m2": {"along a": 151.0, "along c": 132.0, "mean": 144.0}, "mean_speed_1e5_m_s": 2.89, "ballistic_conductance_1e15_S_m2": {"(001)": 0.0497, "(100)": 0.047, "(110)": 0.0494, "(101)": 0.0518, "(111)": 0.0523}}, "LAK": {"rho_lambda_1e-16_ohm_m2": {"along a": 514.0, "along c": 562.0, "mean": 529.0}, "mean_speed_1e5_m_s": 2.68, "ballistic_conductance_1e15_S_m2": {"(001)": 0.0112, "(100)": 0.0131, "(110)": 0.0141, "(101)": 0.0142, "(111)": 0.0148}}, "r²SCAN with spin–orbit coupling": {"rho_lambda_1e-16_ohm_m2": {"along a": 203.0, "along c": 357.0, "mean": 237.0}, "mean_speed_1e5_m_s": 3.05, "ballistic_conductance_1e15_S_m2": {"(001)": 0.0239, "(100)": 0.0336, "(110)": 0.0352, "(101)": 0.0325, "(111)": 0.0342}}}, "at_0_K": {"Hall_coefficient_1e-10_m3_C": {"r²SCAN": {"equal_mean_free_paths": {"field along a": 422.0, "field along c": -1420.0, "mean": -190.0}, "equal_relaxation_times": {"field along a": 148.0, "field along c": -1640.0, "mean": -447.0}}, "PBEsol": {"equal_mean_free_paths": {"field along a": 99.7, "field along c": -220.0, "mean": -6.91}, "equal_relaxation_times": {"field along a": 88.9, "field along c": -293.0, "mean": -38.3}}, "LAK": {"equal_mean_free_paths": {"field along a": 680.0, "field along c": -3120.0, "mean": -587.0}, "equal_relaxation_times": {"field along a": 199.0, "field along c": -3840.0, "mean": -1150.0}}, "HSE06": "It has a gap, or at least no Fermi surface that could be resolved at 0 K.", "r²SCAN with spin–orbit coupling": {"equal_mean_free_paths": {"field along a": 47.0, "field along c": 77.5, "mean": 57.2}, "equal_relaxation_times": {"field along a": 194.0, "field along c": 154.0, "mean": 181.0}}}, "largest_change_of_a_component_with_finer_meshes_and_sheets_in_r²SCAN": {"equal_mean_free_paths": {"1e-10_m3_C": 0.16, "percent_of_the_largest_component": 0.0}, "equal_relaxation_times": {"1e-10_m3_C": 1.1, "percent_of_the_largest_component": 0.1}}}, "copper_calculated_likewise": {"Hall_coefficient_at_295_K_1e-10_m3_C": {"with_the_phonons'_scattering": {"r²SCAN": -0.399, "PBEsol": -0.389, "RPBE": -0.477}, "equal_mean_free_paths": {"r²SCAN": -0.357, "PBEsol": -0.358, "LAK": -0.35, "HSE06": -0.375}, "equal_relaxation_times": {"r²SCAN": -0.452, "PBEsol": -0.453, "LAK": -0.444, "HSE06": -0.472}}, "transverse_magnetoresistance_at_100_T_nm_percent": {"r²SCAN": 0.027, "PBEsol": 0.027, "LAK": 0.027, "HSE06": 0.028}}, "structure_in_r²SCAN": {"conventional_cell": {"lengths_A": [4.8329, 4.8329, 9.5617], "angles_deg": [90.0, 90.0, 90.0]}, "primitive_vectors_A": [[4.8329, 0.0, 0.0], [0.0, 4.8329, 0.0], [0.0, 0.0, 9.5617]], "fractional_sites": [["La", 0.0, 0.0, 0.0], ["La", 0.5, 0.5, 0.0], ["La", 0.5, 0.0, 0.3251], ["La", 0.0, 0.5, 0.6749], ["Bi", 0.5, 0.0, 0.6991], ["Bi", 0.0, 0.5, 0.3009], ["N", 0.5, 0.0, 0.0878], ["N", 0.0, 0.5, 0.9122]]}, "notes_on_the_results": {"doubts": ["In r²SCAN, LAK and r²SCAN with spin–orbit coupling its Fermi surface is small, so a slight shift of its bands or slight doping could change these values greatly.", "It has a gap, or nearly one, in HSE06, so it may be no metal. A hybrid's coarse mesh can open a false gap.", "In r²SCAN its bands' parts of the mean Hall coefficient for equal paths nearly cancel, so unequal scattering could change even its sign."]}, "run_times": ["r²SCAN relaxation of the crystal, with a search for lower electronic states, in our DFT code (8 atoms): 222 s on 32 vCPUs (Intel Xeon).", "r²SCAN Fermi sheets at 295 K, with their orbits in a magnetic field, in our DFT code (8 atoms): 125 s on 16 vCPUs (Intel Xeon).", "r²SCAN Fermi sheets at 0 K, with their orbits in a magnetic field, in our DFT code, 2 runs (8 atoms): 25 to 110 s each on 16 vCPUs (Intel Xeon).", "PBEsol Fermi sheets at 295 K, with their orbits in a magnetic field, in our DFT code (8 atoms): 134 s on 16 vCPUs (Intel Xeon).", "PBEsol Fermi sheets at 0 K, with their orbits in a magnetic field, in our DFT code (8 atoms): 22 s on 16 vCPUs (Intel Xeon).", "LAK Fermi sheets at 295 K, with their orbits in a magnetic field, in our DFT code (8 atoms): 85 s on 16 vCPUs (AMD EPYC).", "LAK Fermi sheets at 0 K, with their orbits in a magnetic field, in our DFT code (8 atoms): 32 s on 16 vCPUs (Intel Xeon).", "HSE06 Fermi sheets at 295 K, with their orbits in a magnetic field, in our DFT code (8 atoms): 112 s on 16 vCPUs (AMD EPYC).", "HSE06 Fermi sheets at 0 K, with their orbits in a magnetic field, in our DFT code (8 atoms): 107 s on 16 vCPUs (AMD EPYC).", "r²SCAN with spin–orbit coupling Fermi sheets at 295 K, with their orbits in a magnetic field, in our DFT code (8 atoms): 260 s on 16 vCPUs (Intel Xeon).", "r²SCAN with spin–orbit coupling Fermi sheets at 0 K, with their orbits in a magnetic field, in our DFT code (8 atoms): 187 s on 16 vCPUs (Intel Xeon)."]}